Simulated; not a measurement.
{"formula": "BaAgSn2S6", "space_group": "C2/c", "property": "band gap", "method": {"name": "HSE06, without phonons or spin–orbit coupling, but for the values that name the coupling", "program": "dft", "known_error": "In our tests HSE06 closed several narrow gaps, of up to 0.3 eV, and an optical one of 0.75 eV. A zero can also be false where the real crystal has a lower symmetry."}, "notes": ["The calculation keeps the crystal's symmetry, so it could miss a gap that needs orbitals or charges to order, or atoms to pair."], "values": {"band_gap_eV": 0.0, "band_gap_with_spin_orbit_eV": 0.0}, "structure": {"cell": {"a": 14.149, "b": 11.69, "c": 6.777, "beta": 112.94}, "sites": [["Ag", "4e", 0, 0.1034, 0.25], ["Ba", "4e", 0, 0.6917, 0.25], ["Sn", "8f", 0.2329, 0.3944, 0.3892], ["S", "8f", 0.1016, 0.0803, 0.6296], ["S", "8f", 0.1285, 0.484, 0.5551], ["S", "8f", 0.161, 0.2137, 0.2271]], "relaxed_in": "r²SCAN+rVV10", "starting_structure": "a calculated one from the Alexandria database"}, "ground_state": {"method": "r²SCAN+rVV10", "program": "dft", "energy_above_hull_meV_per_atom": 105, "band_gap_eV": 0.0, "band_gap_with_spin_orbit_eV": 0.0, "magnetic_order": "none"}, "notes_on_the_results": {"notes": ["When HSE06 is made self-consistent with spin–orbit coupling, there is still no gap."]}, "run_times": {"this_property": ["HSE06 single point with band energies (20 atoms, 36 k-points, bands at 8 k-points): 37 s on 32 vCPUs (Intel Xeon).", "HSE06 single point (20 atoms, 36 k-points): 24 s on 32 vCPUs (AMD EPYC).", "r²SCAN+SOC single point with band energies (20 atoms, 60 k-points, with a search for the band edges over many further k-points): 48 s on 16 vCPUs (AMD EPYC).", "HSE06+SOC single point with band energies (20 atoms, 36 k-points, bands at 2 k-points): 7.4 min on 16 vCPUs (AMD EPYC).", "r²SCAN single point (20 atoms, 24 k-points): 17 s on 4 vCPUs (AMD EPYC).", "r²SCAN single point (20 atoms, 180 k-points): 24 s on 16 vCPUs (AMD EPYC).", "r²SCAN single point with band energies (20 atoms, 96 k-points, bands at 156 k-points): 27 s on 16 vCPUs (AMD EPYC).", "Together these used 3.0 vCPU-hours."]}}